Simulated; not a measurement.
{"formula": "CdSnP2", "space_group": "I-42d", "property": "phonon-limited carrier mobility", "of": {"carriers": "holes"}, "method": {"name": "An attempt at the iterated Boltzmann equation with all phonons and electron–phonon matrix elements in PBEsol at the structure given, dipoles and quadrupoles included, on bands that our own script fitted to HSE06's, with spin–orbit coupling in the bands but not in the permittivities", "program": "ABINIT 10.8.3, and our DFT code for HSE06's bands"}, "caution": "Some of these results are doubtful; see the notes after them.", "structure": {"cell": {"a": 5.911, "c": 11.551}, "sites": [["Cd", "4a", 0, 0, 0], ["Sn", "4b", 0, 0, 0.5], ["P", "8d", 0.2571, 0.25, 0.125]], "relaxed_in": "r²SCAN+rVV10", "starting_structure": "a calculated one from the Materials Project"}, "values": {"drift_mobility_300K_cm2_per_V_s": null}, "ground_state": {"method": "r²SCAN+rVV10", "program": "our DFT code", "energy_above_hull_meV_per_atom": 0, "magnetic_order": "none"}, "notes_on_the_results": {"notes": ["No value is given, since our fit of PBEsol's bands to HSE06's misses some of HSE06's levels near the edge by too much. The valleys that are named are PBEsol's, so their places and number may be wrong, above all if it inverts the bands.", "The run's numbers follow all the same, and may be far off. Its mobility at 300 K came out at 380 cm²/(V s) as a mean over directions, with 300 in the basal plane and 540 along c.", "The holes lie in one valley at Γ.", "Averaged over the holes at 300 K, their conductivity mass is 0.47 mₑ as a mean over directions and their density-of-states mass 0.45 mₑ. The mobility and that conductivity mass imply that they lose their momentum every 100 fs.", "With PBEsol's gap widened by 0.87 eV, and without spin–orbit coupling, the electronic permittivity is 10.0 and the static one 12.7 as a mean over directions. The difference between their inverses, 0.021, and the polar phonons' energy set how strongly those of long wavelength scatter. The highest phonon has 44 meV. At shorter wavelengths the scattering keeps more of PBEsol's own screening.", "With a third as many wavevectors for the carriers, the mobility is 6% lower.", "The remaining notes are on the crystal's structure and ground state.", "At its size, the gap in r²SCAN+rVV10 is typically 20 to 40% too narrow, by our tests, and can be under half the real one."], "on_the_method": {"known_error": "It leaves out defects, dopants, polarons and two-phonon scattering, and our tests, in which ten mobilities came out 0.7 to 3.2 times those measured, had no run that failed a check, as this one did."}}, "run_times": {"this_property": ["ABINIT, PBEsol search for band valleys with its ground state (8 atoms, bands with spin–orbit coupling): 24 min on 32 vCPUs (Intel Xeon).", "ABINIT, PBEsol DFPT electron–phonon coupling with its ground state and iterative Boltzmann mobilities (8 atoms, 3×3×3 q-mesh, k-meshes up to 40×40×40 near the band edge, bands with spin–orbit coupling): 4.0 h on 60 vCPUs (AMD EPYC)."]}}